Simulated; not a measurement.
{"formula": "MgV5O10", "space_group": "P1", "property": "a calculation that gave no result", "of": {"calculation": "a switching path"}, "method": {"name": "a switching path, for the crystal as relaxed in r²SCAN+U (U = 1 eV on V)", "program": "The DFT code for the ground state"}, "notes": ["The remaining notes are on the crystal's structure and ground state.", "In our tests on oxides, the gap in r²SCAN with a U missed measured ones by 0.5 eV on average, and was about as often too wide as too narrow.", "r²SCAN+U can choose the wrong magnetic order, or give one to a crystal that really has none."], "caution": "The crystal's structure or ground state is in some doubt; see the notes after the results.", "structure": {"cell": {"a": 5.316, "b": 5.504, "c": 7.335, "alpha": 78.3, "beta": 69.64, "gamma": 61.1}, "sites": [["Mg", "1a", 0, 0, 0], ["V", "1a", 0.0191, 0.5008, 0.2272], ["V", "1a", 0.2386, 0.4867, 0.7953], ["V", "1a", 0.3322, 0.0236, 0.5904], ["V", "1a", 0.6086, 0.5489, 0.0036], ["V", "1a", 0.9193, -0.0117, 0.4194], ["O", "1a", 0.1071, 0.7933, 0.597], ["O", "1a", 0.1398, 0.2174, 0.4094], ["O", "1a", 0.2136, 0.738, 0.1987], ["O", "1a", 0.4001, 0.3196, 0.9875], ["O", "1a", 0.4027, 0.7655, 0.8078], ["O", "1a", 0.5335, 0.2205, 0.5964], ["O", "1a", 0.7129, 0.7998, 0.4122], ["O", "1a", 0.8109, 0.284, 0.2011], ["O", "1a", 0.8707, 0.7199, 0.0015], ["O", "1a", 1.002, 0.3113, 0.8047]], "relaxed_in": "r²SCAN+U (U = 1 eV on V)", "starting_structure": "a calculated one from the Materials Project"}, "ground_state": {"method": "r²SCAN+U", "program": "dft", "energy_above_hull_meV_per_atom": 91, "magnetic_order": "ferromagnetic"}, "notes_on_the_results": {"notes": ["The polarisation would be the change from a reference, a non-polar structure halfway to the reversed crystal, and each one that DFT was given couldn't be relaxed, or changed too far as it relaxed.", "The remaining notes are on the crystal's structure and ground state.", "Another structure of this formula, one from the Materials Project in space group P1 too but with its atoms arranged differently, lies 14 meV per atom below the crystal."]}, "run_times": {"this_calculation": ["r²SCAN+U relaxation, 6 runs (16 atoms, spin-polarised): from 25 s (120 k-points, 2 steps) to 3.9 min (120 k-points, 21 steps) on 16 vCPUs (AMD EPYC), summing to 15 min.", "r²SCAN+U single point (16 atoms, 245 k-points, spin-polarised): 34 s on 16 vCPUs (AMD EPYC).", "Together these used 4.1 vCPU-hours."]}}